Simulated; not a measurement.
{"formula": "RbLiMnI4", "space_group": "I-4", "property": "refractive index and optical absorption", "method": {"name": "r²SCAN+U+rVV10 by independent particles, moved to HSE06's gap, without excitons, local fields, phonons or spin–orbit coupling", "program": "dft", "known_error": "We have no test on magnets, and in our tests on 54 other crystals with direct gaps over 1.2 eV, it missed the refractive index measured below the gap by 3% on average."}, "notes": ["In a magnet one shift for all transitions is crude, and those within an ion's own shell, which colour many such crystals, are missing. If p, d or f levels of I form a band edge, spin–orbit coupling mixes them, which can brighten a weak or forbidden transition, though not one that parity forbids, and can shrink the spread between polarisations.", "Spin–orbit coupling, which is left out, narrows the band gap by an estimated 0.15 eV, and may move the onsets by as much.", "The onsets share the error of HSE06's gap. We have no test on such salts of divalent manganese, and in our tests on ten ionic halides without moments, to which it gave 4 to 6 eV, HSE06 was 1.1 to 2.6 eV narrower than the measured band gap.", "The remaining notes are on the crystal's structure and ground state.", "In our tests on five chlorides and bromides, the gap in r²SCAN with a U was up to 1.5 eV too narrow.", "With spin–orbit coupling a gap in r²SCAN+U+rVV10 is usually too narrow, so it needn't be nearer the real one than the gap without.", "r²SCAN+U+rVV10 can choose the wrong magnetic order, or give one to a crystal that really has none."], "caution": "Some of these results are doubtful; see the notes after them.", "values": {"refractive_index_at_long_wavelengths": 1.83, "electronic_permittivity": 3.35, "refractive_index_at_589_nm": 1.88, "refractive_index_at_589_nm_by_polarisation": {"across c": 1.92, "along c": 1.81}, "birefringence_at_long_wavelengths": 0.093, "birefringence_at_589_nm": 0.105, "abbe_number": 23, "onset_of_direct_absorption_at_1_per_μm_eV": 4.15, "onset_above_band_gap_eV": 0.08, "onset_of_direct_absorption_at_10_per_μm_eV": 4.82, "direct_absorption_at_589_nm_per_μm": 0, "efficiency_of_an_ideal_solar_cell_0.5_μm_thick_by_direct_absorption_percent": 0.0}, "structure": {"cell": {"a": 7.898, "c": 9.207}, "sites": [["Rb", "2a", 0, 0, 0], ["Li", "2b", 0, 0, 0.5], ["Mn", "2c", 0, 0.5, 0.25], ["I", "8g", 0.1873, 0.2251, 0.3428]], "relaxed_in": "r²SCAN+U+rVV10 (U = 1.7 eV on Mn)", "starting_structure": "a calculated one from the Alexandria database"}, "ground_state": {"method": "r²SCAN+U+rVV10", "program": "dft", "energy_above_hull_meV_per_atom": 57, "magnetic_order": "antiferromagnetic"}, "notes_on_the_results": {"notes": ["Every transition is moved up by 0.61 eV, which makes the least direct gap 4.08 eV, as in HSE06. That is also its band gap, to within 0.02 eV.", "The transition across r²SCAN+U+rVV10's least direct gap is weak: its Kane energy 2|p|²/m is 0.45 eV, as a mean over polarisations (0.00 across c and 1.3 along c). The first transition at that point whose mean Kane energy is 1 eV or more lies 0.48 eV higher.", "Some polarisation reaches 1 per μm at 4.09 eV, and at 4.38 eV all of them do, a spread of 0.30 eV. By axis, it is first reached at 4.21 eV across c and 4.09 eV along c.", "Up to 11 eV, the mean ε₂, smoothed by 0.1 eV, has peaks of 2.4 at 5.1 eV and 6.2 at 7.6 eV.", "The order of its spins splits polarisations that the given structure makes alike, so the spread of the onsets is unsure, and the birefringence may owe something to that order.", "The remaining notes are on the crystal's structure and ground state.", "The spins lie 7.2 Å or more apart and hardly couple, so they would be paramagnetic at all but the lowest temperatures."]}, "run_times": {"this_property": ["HSE06 single point with band energies (14 atoms, 8 k-points, bands at 4 k-points, spin-polarised): 2.3 min on 16 vCPUs (Intel Xeon).", "r²SCAN+U+rVV10 single point with independent-particle optics (14 atoms, 64 k-points, 201 bands, k·p interpolation between the k-points, spin-polarised): 3.5 min on 16 vCPUs (Intel Xeon).", "r²SCAN+U+rVV10 single point with independent-particle optics (14 atoms, 64 k-points, 1 k-point for the optics, 47 empty bands, spin-polarised): 98 s on 16 vCPUs (Intel Xeon).", "Together these used 2.0 vCPU-hours."]}}